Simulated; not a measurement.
{"formula": "ZnO", "space_group": "P3m1", "property": "Raman spectrum", "method": {"name": "harmonic modes at Γ, from force constants, Born charges and Raman tensors by perturbation theory in r²SCAN, with Placzek's formula for a powder's areas at 532 nm and 300 K, off resonance", "program": "The DFT code, with our own scripts for the modes, their symmetries and their areas", "known_error": "In our tests on 40 insulators, half of 110 measured Raman lines were met within 1.4%, and nine in ten within 7%; the line of largest area was the one that is measured strongest in 8 of 10 crystals (whose spectra we took from memory), and no efficiency was set against a measured one."}, "notes": ["Strongest means of largest area. Widths aren't calculated, and a narrow line may stand taller.", "Only a few kinds of bond are examined in naming a mode's motion, so it may also stretch others.", "Polar modes are given at their transverse frequencies, with only the Raman area that is scattered within about 15 cm⁻¹ of those. Their longitudinal and oblique waves scatter at other frequencies, and are left out of the lines, the total and the shares.", "Stability away from Γ wasn't calculated.", "The remaining notes are on the crystal's structure and ground state.", "The gap of an oxide of Zn, Cd, In or tetravalent Sn in r²SCAN is often half the real one."], "caution": "Some of these results are doubtful; see the notes after them.", "values": {"lines_allowed_by_symmetry": 18, "strongest_line_cm-1": 86, "strongest_line_percent_of_area": 32, "strongest_line_efficiency_1e-9_per_cm_per_sr": 16, "total_efficiency_1e-9_per_cm_per_sr": 50, "lines": [{"frequency_cm-1": 57, "symmetry": "E", "area_percent_of_strongest": 44, "kinetic_energy_and_motion": "Zn 83%, O 17%"}, {"frequency_cm-1": 57, "symmetry": "E", "area_percent_of_strongest": 72, "kinetic_energy_and_motion": "Zn 83%, O 17%"}, {"frequency_cm-1": 84, "symmetry": "E", "area_percent_of_strongest": 6, "kinetic_energy_and_motion": "Zn 86%"}, {"frequency_cm-1": 86, "symmetry": "E", "area_percent_of_strongest": 100, "kinetic_energy_and_motion": "Zn 85%"}, {"frequency_cm-1": 156, "symmetry": "A1", "area_percent_of_strongest": "<1", "kinetic_energy_and_motion": "Zn 85%"}, {"frequency_cm-1": 156, "symmetry": "A1", "area_percent_of_strongest": 11, "kinetic_energy_and_motion": "Zn 85%"}, {"frequency_cm-1": 249, "symmetry": "A1", "area_percent_of_strongest": "<1", "kinetic_energy_and_motion": "Zn 96%"}, {"frequency_cm-1": 250, "symmetry": "A1", "area_percent_of_strongest": "<1", "kinetic_energy_and_motion": "Zn 96%"}, {"frequency_cm-1": 385, "symmetry": "A1", "area_percent_of_strongest": 17, "kinetic_energy_and_motion": "O 80%, Zn 20%; stretches Zn–O"}, {"frequency_cm-1": 393, "symmetry": "E", "area_percent_of_strongest": 12, "kinetic_energy_and_motion": "O 80%, Zn 20%; stretches Zn–O"}, {"frequency_cm-1": 406, "symmetry": "E", "area_percent_of_strongest": 17, "kinetic_energy_and_motion": "O 83%, Zn 17%; stretches Zn–O"}, {"frequency_cm-1": 407, "symmetry": "E", "area_percent_of_strongest": "<1", "kinetic_energy_and_motion": "O 83%, Zn 17%; stretches Zn–O"}, {"frequency_cm-1": 425, "symmetry": "E", "area_percent_of_strongest": 7, "kinetic_energy_and_motion": "O 85%; stretches Zn–O"}, {"frequency_cm-1": 427, "symmetry": "E", "area_percent_of_strongest": 4, "kinetic_energy_and_motion": "O 86%; stretches Zn–O"}, {"frequency_cm-1": 550, "symmetry": "A1", "area_percent_of_strongest": "<1", "kinetic_energy_and_motion": "O 96%; stretches Zn–O"}, {"frequency_cm-1": 552, "symmetry": "A1", "area_percent_of_strongest": 1, "kinetic_energy_and_motion": "O 95%; stretches Zn–O"}, {"frequency_cm-1": 559, "symmetry": "A1", "area_percent_of_strongest": 11, "kinetic_energy_and_motion": "O 86%; stretches Zn–O"}, {"frequency_cm-1": 560, "symmetry": "A1", "area_percent_of_strongest": 13, "kinetic_energy_and_motion": "O 86%; stretches Zn–O"}], "optical_modes_by_where_symmetry_allows_them": {"Raman and infrared": "9A1 + 9E"}, "mean_electronic_permittivity": 4.46}, "measured": ["Measured on ZnO (P63mc): electronic permittivity 3.7.", "Measured on ZnO (wurtzite, P63mc): electronic permittivity 3.75."], "structure": {"cell": {"a": 3.225, "c": 13.102}, "sites": [["Zn", "1a", 0, 0, 0], ["Zn", "1a", 0, 0, 0.3995], ["Zn", "1b", "1/3", "2/3", 0.1998], ["Zn", "1b", "1/3", "2/3", 0.5996], ["Zn", "1c", "2/3", "1/3", 0.7998], ["O", "1a", 0, 0, 0.2491], ["O", "1a", 0, 0, 0.8492], ["O", "1b", "1/3", "2/3", 0.0494], ["O", "1b", "1/3", "2/3", 0.4488], ["O", "1c", "2/3", "1/3", 0.649]], "relaxed_in": "r²SCAN", "starting_structure": "a calculated one from the Open Quantum Materials Database"}, "ground_state": {"method": "r²SCAN", "program": "dft", "energy_above_hull_meV_per_atom": 6, "magnetic_order": "none"}, "notes_on_the_results": {"notes": ["The line at 57 cm⁻¹ is 72% as strong as the strongest, so the calculation's error could make them change places.", "For the three strongest lines, the sites with at least 15% of the kinetic energy are: Zn3 (36%), Zn1 (26%) and Zn2 (17%) in the E line at 86 cm⁻¹; Zn1 (32%), Zn2 (25%) and Zn4 (18%) in the E line at 57 cm⁻¹; Zn3 (29%), Zn5 (28%) and Zn4 (17%) in the E line at 57 cm⁻¹. An element's sites are numbered in the structure's order.", "With a least direct gap of only 1.16 eV in r²SCAN, the Raman strengths are rough, and in our test a gap of 1.2 eV gave ZnO the wrong strongest line. They grow fast as a gap narrows, so any error in the gap shows in them, and a laser of 2.33 eV that is near the real gap, or above it, gives other strengths, by resonance.", "The remaining notes are on the crystal's structure and ground state.", "The crystal lies 6 meV per atom above another structure of this formula, a measured one (COD 2300450) in space group P6_3mc."]}, "run_times": {"this_property": ["r²SCAN DFPT Γ-point phonons, permittivity and Born charges with their ground state (10 atoms, 225 k-points, 441-point k-mesh for the density and further k-points of its own for the field's response): 90 s on 16 vCPUs (AMD EPYC).", "r²SCAN DFPT Raman tensors and χ⁽²⁾ with their ground state (10 atoms, 98 k-points, 1,024-point k-mesh for the density and further k-points of its own for the field's response): 3.9 min on 16 vCPUs (AMD EPYC).", "Together these used 86 vCPU-minutes."]}}